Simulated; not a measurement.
{"formula": "Cs2Pu2F7", "space_group": "Cmmm", "property": "magnetic ground state among collinear orders", "method": {"name": "r²SCAN", "program": "dft", "known_error": "On compounds of Ce, Yb and the actinides in our tests, it told rightly whether a magnet has a net moment or is an antiferromagnet in 29 of 41, and gave moments to 30 of 43 that have no magnetic order."}, "notes": ["The moments are spins alone, and a site's is that within a sphere whose radius is about 0.4 of its atom's shortest bond.", "The values with spin–orbit coupling rest on a further run, with no atom moved and the spins started along c. All the others leave it out. A small change in an actinide's spin doesn't show that the coupling matters little.", "The polarisation is averaged over about 0.1 eV.", "A partly filled 5f shell has several states in r²SCAN, and a calculation can end in one that is up to 0.1 eV per atom above the lowest, with another gap and another ranking of the magnetic orders. In our tests, r²SCAN's volumes for metals with moments on plutonium ran from 6% too small to 10% too large.", "The moments on plutonium are the spins alone, without the orbital moment, which opposes the spin and is usually as large or larger. The real moments on plutonium, and their order, may be quite different, and in many such metals they vanish. With five 5f electrons plutonium's real moment is about 1 μB at most, and with six it is zero, so a larger spin here doesn't mean a larger real moment.", "Without a U, r²SCAN can turn an insulating oxide or halide with moments into a metal.", "r²SCAN can give a metal moments that are too large, or that the real one lacks, and can choose the wrong order."], "caution": "Some of these results are doubtful; see the notes after them.", "structure": {"cell": {"a": 7.949, "b": 8.779, "c": 6.764}, "sites": [["Cs", "4g", 0.2615, 0, 0], ["Pu", "4j", 0, 0.2249, 0.5], ["F", "2c", 0.5, 0, 0.5], ["F", "4k", 0, 0, 0.2921], ["F", "8m", 0.25, 0.25, 0.2953]], "relaxed_in": "r²SCAN", "starting_structure": "a calculated one from the Alexandria database"}, "values": {"magnetic_order": "ferromagnetic", "kind_of_order_is_decided_in_this_method": false, "net_moment_μB_per_formula_unit": 10.99, "magnetisation_T": 0.54, "site_moments_μB": {"Pu": 4.81}, "spin_polarisation_at_fermi_level_percent": 98, "with_spin_orbit": {"sizes_of_spin_moments_μB": {"Pu": 4.64}, "net_spin_moment_μB_per_formula_unit": 10.71}, "without_it_on_the_same_k_points": {"sizes_of_spin_moments_μB": {"Pu": 4.81}, "net_spin_moment_μB_per_formula_unit": 10.98}, "list_of_orders": [{"order": "parallel spins", "energy_meV_per_magnetic_atom": 0}, {"order": "spins opposed in none of the Pu–Pu pairs at 3.95 Å, none at 4.00 Å, none at 4.83 Å and all at 6.76 Å", "energy_meV_per_magnetic_atom": 0.2}, {"order": "spins opposed in all of the Pu–Pu pairs at 3.95 Å, none at 4.00 Å, all at 4.83 Å and none at 6.76 Å", "energy_meV_per_magnetic_atom": 10.2}, {"order": "spins opposed in all of the Pu–Pu pairs at 3.95 Å, none at 4.00 Å, all at 4.83 Å and all at 6.76 Å", "energy_meV_per_magnetic_atom": 10.3}]}, "ground_state": {"method": "r²SCAN", "program": "dft", "energy_above_hull_meV_per_atom": 51}, "notes_on_the_results": {"notes": ["By their coarse meshes of k-points, the list's energies can be several meV off.", "The magnetic order is undecided, since the lowest states are too close to rank with confidence. One of them has opposed spins and no net moment, and the values are for another. The pairs that F bridges at over 140° are Pu–F–Pu at 4.83 Å (180°).", "This is the lowest state found from 12 collinear starts. The list's distances and energies, per Pu, are from rougher runs with fewer k-points, on the structure relaxed from parallel spins. With the full k-points, and relaxed only where that promised a gain, the best other state lies 0.8 meV per Pu higher. The list leaves out further states, from +12.9 up.", "It isn't a half-metal: the minority spin has a gap of 6.57 eV, but the Fermi level lies 0.07 eV above it. DFT can miss strong correlation in the 5f bands of plutonium, so the real states at the Fermi level may be quite different."]}}